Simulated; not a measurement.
{"material": "amorphous Ta₆₅Bi₁₃Si₉Te₁₃ oxide", "family": "optical oxide films and glasses", "design": {"base": "Ta", "second": "Te", "second_percent": 13, "third": "Bi", "third_percent": 13, "fourth": "Si", "fourth_percent": 9}, "nominal_atomic_percent": {"Bi": 3.99, "O": 69.33, "Si": 2.76, "Ta": 19.94, "Te": 3.99}, "method": "One cell of this glass, which learned potentials quenched from the melt and DFT then relaxed. One cell's values scatter about the glass's. Springs kept the hot anions from pairing. So fast a quench leaves more disorder than a real glass has, and the composition may really crystallise or unmix. VASP then calculated the cells in r²SCAN+rVV10 at one k-point, without spin. A cell counts as relaxed if no force is over 0.15 eV/Å. A learned potential proposes how the ions follow a strain or a field, and directions in which it slides are pinned. That can leave one cell's modulus a fifth too high. The moduli are Voigt's averages, an upper bound. Neighbours are counted within 1.32 times the cation's usual distance to its three nearest anions, and their means are over the cations. The mean bond length averages each kind of bond's median. The formation energy is from the elements' crystals and molecules, whose runs had their own cutoff and k-meshes, with no correction. The electrons' responses are plain r²SCAN's. The spectrum is of independent electrons on a finer mesh, with the empty bands raised by HSE06's shift. Tauc's line is fitted where α is 30,000 to 200,000 per cm, and no gap is given where it ends well below the cells' lowest transitions. The index is at 633 nm, from ε∞ in a finite field, with that spectrum's dispersion.", "check_against_measurements": {"summary": "Against measurements on dense films and bulk glasses of oxides and oxynitrides, this method's mean error, and its root-mean-square error in a change, were: density 1% low and 5% (45 cases); Young's modulus 18% low and 21% (29 cases); index 1% high and 3% (34 cases); dielectric constant κ 3% low and 37% (76 cases); Tauc gap 13% low and 23% (31 cases, and 1 with no value). Over amorphous materials of all sorts, they were 1% high and 2% for 50 bond lengths, and 1% high and 13% for 53 coordination numbers. No formation energy or thermal conductivity was compared.", "properties": {"density": {"bar": "met", "least_change_taken_as_resolved": "12%"}, "Young's modulus": {"bar": "missed, with an error in a change of 21% (23% among films), against a bar of 11% and 64% for predicting no change", "least_change_taken_as_resolved": "26%"}, "refractive index": {"bar": "missed, with an error in a change of 4.1% among films, against a bar of 3.5% and 19% for predicting no change", "least_change_taken_as_resolved": "7%"}, "dielectric constant κ": {"bar": "missed, with an error in a change of 37% (45% among films), against a bar of 15% and 90% for predicting no change", "least_change_taken_as_resolved": "57%"}, "Tauc gap": {"bar": "missed, with an error in a change of 23%, against a bar of 9% and 39% for predicting no change", "least_change_taken_as_resolved": "26%"}, "mean bond length": {"bar": "missed, with an error in a change of 2.7% among films, against a bar of 2% and 22% for predicting no change", "least_change_taken_as_resolved": "4%"}, "mean coordination number": {"bar": "missed, with an error in a change of 13% (15% among films), against a bar of 10% and 69% for predicting no change", "least_change_taken_as_resolved": "17%"}}}, "atoms_in_the_cell": {"Bi": 4, "O": 70, "Si": 3, "Ta": 20, "Te": 4}, "density_g_per_cm3": 6.887, "youngs_modulus_gpa": 84.282, "mean_coordination": 5.226, "mean_bond_length_angstrom": 1.971, "formation_energy_ev_per_atom": -2.638, "static_dielectric_constant": 16.538, "refractive_index": 2.06, "tauc_gap_ev": 4.499, "bulk_modulus_gpa": 57.142, "shear_modulus_gpa": 33.6, "electronic_dielectric_constant": 4.066, "hse06_gap_between_levels_at_gamma_ev": 4.504, "failures": [], "structure_from_the_learned_potential": {"cubic_cell_side_angstrom": 11.436, "positions_angstrom": {"Bi": [[11.386, 5.642, 7.528], [11.133, 5.814, 0.076], [6.995, 0.736, 4.157], [10.211, 0.291, 10.077]], "O": [[9.885, 3.466, 1.127], [8.247, 0.861, 5.833], [1.581, 10.456, 10.211], [5.346, 5.3, 6.821], [8.956, 4.915, 7.782], [2.548, 2.771, 10.159], [6.138, 3.262, 5.135], [10.414, 11.376, 7.875], [3.467, 9.598, 3.832], [4.195, 0.254, 10.182], [11.346, 7.785, 10.713], [10.899, 0.33, 5.194], [3.895, 6.218, 9.187], [0.452, 1.331, 11.079], [9.938, 9.316, 5.463], [0.313, 7.298, 5.988], [6.697, 3.496, 2.306], [6.0, 10.308, 4.819], [9.511, 1.04, 0.786], [6.994, 5.146, 9.444], [1.182, 7.621, 1.542], [4.189, 2.272, 6.84], [11.089, 6.207, 3.272], [5.694, 10.229, 0.271], [1.175, 5.201, 10.125], [3.984, 4.788, 4.709], [1.476, 7.405, 8.349], [9.694, 2.261, 9.371], [2.75, 8.093, 10.925], [3.94, 7.511, 1.957], [8.252, 7.586, 10.546], [8.677, 2.101, 3.133], [4.539, 0.065, 2.346], [0.167, 2.776, 3.295], [3.823, 4.67, 11.326], [7.496, 3.168, 10.892], [9.258, 6.619, 4.95], [6.18, 5.412, 0.54], [11.053, 4.5, 5.631], [8.539, 10.116, 0.495], [4.75, 3.779, 8.987], [8.061, 9.977, 7.181], [5.052, 2.501, 0.043], [0.836, 8.83, 3.971], [6.964, 9.739, 9.498], [1.797, 1.792, 5.76], [9.987, 7.324, 8.197], [11.139, 10.157, 0.61], [7.132, 7.62, 7.99], [2.995, 1.156, 0.672], [8.449, 10.938, 3.251], [2.166, 4.45, 7.649], [7.146, 2.904, 7.98], [1.304, 3.351, 1.089], [5.422, 9.519, 7.389], [9.567, 5.169, 10.143], [2.576, 6.78, 4.234], [4.893, 7.671, 5.308], [9.932, 8.823, 2.695], [3.976, 3.312, 2.494], [6.835, 1.031, 1.15], [6.942, 8.164, 1.636], [5.886, 5.864, 3.16], [2.328, 0.896, 8.2], [2.362, 9.883, 1.672], [2.209, 0.48, 3.448], [3.607, 11.291, 6.081], [5.473, 7.702, 10.976], [2.808, 8.727, 6.431], [11.173, 0.47, 2.523]], "Si": [[6.903, 9.231, 7.959], [2.976, 1.195, 6.723], [3.139, 10.807, 2.758]], "Ta": [[7.188, 9.028, 11.264], [2.767, 4.57, 9.339], [10.569, 8.007, 4.292], [9.719, 10.581, 1.962], [4.552, 9.618, 5.683], [5.626, 6.894, 1.57], [8.519, 3.665, 9.18], [5.079, 0.512, 0.552], [5.596, 3.512, 7.078], [0.718, 1.279, 4.276], [2.392, 0.741, 10.1], [2.326, 8.092, 2.976], [5.374, 4.092, 3.581], [9.464, 10.986, 6.359], [11.199, 2.135, 1.383], [5.793, 4.168, 10.622], [8.468, 6.613, 8.901], [8.102, 2.464, 1.471], [1.066, 8.975, 0.094], [3.15, 3.11, 0.779]], "Te": [[4.08, 8.011, 9.667], [3.685, 6.294, 5.847], [9.967, 4.985, 4.206], [1.061, 8.706, 7.113]]}}, "structure_relaxed_by_dft": {"cubic_cell_side_angstrom": 11.415, "positions_angstrom": {"Bi": [[11.392, 5.644, 7.55], [11.123, 5.797, 0.121], [6.991, 0.76, 4.142], [10.187, 0.238, 10.076]], "O": [[9.863, 3.471, 1.104], [8.242, 0.903, 5.833], [1.591, 10.404, 10.175], [5.349, 5.304, 6.804], [8.955, 4.921, 7.768], [2.559, 2.778, 10.139], [6.135, 3.235, 5.131], [10.389, 11.284, 7.865], [3.451, 9.573, 3.82], [4.19, 0.266, 10.155], [11.305, 7.773, 10.709], [10.896, 0.326, 5.195], [3.885, 6.239, 9.149], [0.48, 1.309, 11.05], [9.915, 9.297, 5.436], [0.31, 7.29, 5.986], [6.685, 3.475, 2.31], [5.967, 10.316, 4.815], [9.509, 1.04, 0.777], [6.991, 5.147, 9.429], [1.172, 7.584, 1.544], [4.197, 2.256, 6.855], [11.066, 6.165, 3.29], [5.674, 10.186, 0.271], [1.17, 5.212, 10.087], [3.968, 4.76, 4.735], [1.457, 7.437, 8.34], [9.713, 2.238, 9.345], [2.748, 8.028, 10.929], [3.936, 7.5, 1.969], [8.241, 7.565, 10.527], [8.68, 2.088, 3.117], [4.528, 0.062, 2.33], [0.164, 2.788, 3.268], [3.824, 4.689, 11.294], [7.506, 3.164, 10.867], [9.231, 6.592, 4.957], [6.17, 5.382, 0.566], [11.015, 4.482, 5.65], [8.526, 10.119, 0.486], [4.732, 3.793, 8.966], [8.001, 9.967, 7.108], [5.045, 2.506, 0.035], [0.836, 8.816, 3.978], [6.964, 9.731, 9.472], [1.805, 1.819, 5.75], [9.974, 7.348, 8.183], [11.122, 10.155, 0.591], [7.11, 7.609, 7.963], [2.984, 1.154, 0.669], [8.462, 10.896, 3.287], [2.159, 4.464, 7.617], [7.145, 2.912, 7.981], [1.295, 3.38, 1.069], [5.377, 9.498, 7.387], [9.557, 5.161, 10.134], [2.564, 6.736, 4.239], [4.872, 7.654, 5.304], [9.927, 8.789, 2.667], [3.965, 3.314, 2.481], [6.832, 1.021, 1.126], [6.966, 8.138, 1.634], [5.88, 5.851, 3.175], [2.297, 0.902, 8.186], [2.346, 9.859, 1.649], [2.2, 0.48, 3.44], [3.574, 11.269, 6.074], [5.46, 7.667, 10.956], [2.778, 8.717, 6.422], [11.155, 0.476, 2.512]], "Si": [[6.874, 9.222, 7.931], [2.966, 1.203, 6.719], [3.122, 10.784, 2.741]], "Ta": [[7.182, 9.007, 11.242], [2.771, 4.583, 9.312], [10.544, 7.971, 4.276], [9.71, 10.561, 1.967], [4.525, 9.606, 5.668], [5.625, 6.886, 1.577], [8.549, 3.654, 9.178], [5.069, 0.504, 0.534], [5.599, 3.509, 7.07], [0.72, 1.297, 4.274], [2.37, 0.741, 10.086], [2.316, 8.057, 2.986], [5.355, 4.082, 3.581], [9.437, 10.964, 6.332], [11.187, 2.139, 1.372], [5.79, 4.168, 10.596], [8.454, 6.606, 8.866], [8.082, 2.466, 1.449], [1.072, 8.955, 0.094], [3.146, 3.116, 0.757]], "Te": [[4.068, 8.014, 9.67], [3.681, 6.274, 5.852], [9.936, 4.962, 4.232], [1.036, 8.711, 7.084]]}}, "run_times": ["melt and quench on the learned potential PET-MAD-S 1.6 (with VASP's single points, to correct its pressure), 6 runs (98 to 101 atoms): 4,849 to 5,463 s each on 4 vCPUs (Intel Xeon).", "r²SCAN+rVV10 relaxation in VASP, 6 runs (98 to 101 atoms): 441 to 2,024 s each on 16 vCPUs (AMD EPYC, Intel Xeon).", "r²SCAN response to a field in VASP, 4 runs (98 to 101 atoms): 1,974 to 2,741 s each on 16 vCPUs (AMD EPYC, Intel Xeon).", "r²SCAN response to a field in VASP (again, by damped steps, as the Born charges had missed their sum rule), 4 runs (98 to 101 atoms): 2,801 to 4,637 s each on 16 vCPUs (AMD EPYC).", "r²SCAN+rVV10 force constants in VASP, 4 runs (98 to 101 atoms): 495 to 731 s each on 16 vCPUs (AMD EPYC, Intel Xeon).", "r²SCAN+rVV10 elastic constants in VASP, 6 runs (98 to 101 atoms): 940 to 1,422 s each on 16 vCPUs (AMD EPYC, Intel Xeon).", "HSE06 levels in VASP, 4 runs (98 to 101 atoms): 266 to 378 s each on 16 vCPUs (AMD EPYC, Intel Xeon).", "r²SCAN optical spectrum in VASP, 4 runs (98 to 101 atoms): 706 to 853 s each on 16 vCPUs (AMD EPYC, Intel Xeon)."]}